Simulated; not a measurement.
{"title": "The residual resistivity of AuAl2 (fluorite) with vacancies on sites of Al, 5.8 for each 100 of all its sites, which is 9% of its Al sites", "composition, at.%": {"Al": 64.6, "Au": 35.4}, "the perfect crystal": "AuAl2 (fluorite), Fm-3m (225)", "series": ["The residual resistivity of AuAl2 (fluorite) with vacancies on sites of Al", "The residual resistivity of AuAl2 (fluorite) with defects, about 6 for each 100 of all the crystal's sites", "The residual resistivity of aluminides with vacancies on sites of Al, about 6 for each 100 of all the crystal's sites"], "method": "The Kubo–Greenwood formula, summed by our own script on the levels and velocities of plane-wave PAW DFT in VASP 6.6.1, in r²SCAN, PBEsol and LDA, all on structures that PBEsol relaxed at 400 eV on 2×2×2 k-points. Each method has one self-consistent run on each cell, on 8 other inequivalent k-points, at 400 eV, with a Gaussian smearing of 0.1 eV and the PBE PAW datasets Al and Au. The runs have no spin, and no moments were tried. A periodic cell conducts perfectly by itself, so each one's conductivity, as a mean over directions, was summed with an added scattering rate η of 0.1 to 0.5 eV (a Lorentzian's half width), and fitted to 1/(ρ + aη) + cη. The result is the cells' mean ρ, and the extrapolation is our own. The atoms are at rest, so it leaves out phonons, as well as grain boundaries, surfaces, spin–orbit coupling and localisation beyond the cell.", "structures found by": "Three supercells of different shapes each had 138 Al and 69 Au sites. In each, 12 random Al atoms were taken out. Each cell was shaken and relaxed on the learned potential PET-MAD, and PBEsol then relaxed its atoms and its cell. The disorder is frozen in, and wasn't annealed. We didn't calculate whether the crystal would hold so much, or would hold it in this form, so a real film may instead have other defects, clusters or a second phase.", "our tests": "We compared about 680 of our results with about 3 defects for each 100 sites, in PBEsol, with the dilute limit by another method and program, which they needn't match exactly. In hosts with ample carriers, about 530 defects with no spin gave a median of 0.99 times that limit, with four fifths between 0.78 and 1.22 times, and all between 0.3 and 2.5. Another 70 weak scatterers, whose limit is under 5 µΩ·cm, gave 0.8 to 2.3 times, and 34 that were run with spin 0.2 to 1.9. In semimetals and other hosts with few carriers, 46 gave 0.1 to 3.3 times. That leaves out the cases that we call unresolved and ten whose guests lay in another place, and no larger amount was compared. The functionals share these errors, so their spread is no bound on them.", "lab check": "This method narrowly passed its lab check on crystals. r²SCAN (or PBEsol, for three with moments) was off by a factor of 1.32 on average, where our limit for passing is 1.35, against the measured residual resistivities of 21 crystals with 2 to 26% of vacancies or solutes. It gave 0.6 to 1.3 times the measured value, but 3.5 times for one nitride whose perfect crystal is unstable. It put in the right order all ten pairs that differ only in amount, and whose measured values differ by over 20%. None had interstitials or exchanged atoms, and none was of NiAl, TiN, Ru, Mo, Rh or Ir.", "doubts": ["Spin–orbit coupling, which these values lack, raised the resistivity of a lone defect of their sort by 34% in our other runs."], "results": {"r²SCAN": {"the residual resistivity, in µΩ·cm": 40.5, "the same from each cell alone, µΩ·cm": [37.0, 36.0, 48.5], "the same from η of 0.2 to 0.6 eV, µΩ·cm": 41.9, "the same for the perfect crystal, which should give zero, µΩ·cm": 0.5, "states at the Fermi level, per eV and atom": 0.32, "the perfect crystal's states there": 0.32}, "PBEsol": {"the residual resistivity, in µΩ·cm": 37.9, "the same from each cell alone, µΩ·cm": [34.8, 33.8, 45.2], "the same from η of 0.2 to 0.6 eV, µΩ·cm": 39.1, "the same for the perfect crystal, which should give zero, µΩ·cm": 0.4, "states at the Fermi level, per eV and atom": 0.33, "the perfect crystal's states there": 0.33}, "LDA": {"the residual resistivity, in µΩ·cm": 37.6, "the same from each cell alone, µΩ·cm": [34.4, 33.5, 45.0], "the same from η of 0.2 to 0.6 eV, µΩ·cm": 38.8, "the same for the perfect crystal, which should give zero, µΩ·cm": 0.4, "states at the Fermi level, per eV and atom": 0.33, "the perfect crystal's states there": 0.33}}, "the methods' range, as % of their mean": 7, "the resistivity over the number of defects for each 100 of all the sites, µΩ·cm": {"r²SCAN": 7.0, "PBEsol": 6.5, "LDA": 6.5}, "each element's rough share of the states at the Fermi level within the atoms' spheres, in r²SCAN, %": {"Al": 37, "Au": 63}, "the relaxed cells, in PBEsol": {"density, g/cm³": 7.67, "the perfect crystal's density, g/cm³": 7.71, "swelling over the perfect crystal with as many sites, % by volume (unsure by 0.5 points or more)": -1.2, "the largest principal strain of any cell against the perfect crystal, at equal volumes, % (unsure by up to 2 points)": 0.8, "rms move of the atoms from their sites, Å": 0.05, "shortest and typical distance from an atom of the first element to the nearest of the second, Å": {"Au–Au": [4.09, 4.17], "Au–Al": [2.53, 2.57], "Al–Al": [2.87, 2.95]}}, "the first cell": {"vectors, Å": [[5.987, -9.032, 9.038], [-11.893, -8.966, -3.001], [8.885, -8.952, -11.907]], "atoms, Å": [["Al", 1.47, -16.42, -10.43], ["Al", 4.46, -13.47, -7.44], ["Al", 4.47, -13.46, -10.45], ["Al", 7.42, -10.47, -7.42], ["Al", 7.43, -10.49, -10.46], ["Al", -1.53, -16.4, -10.42], ["Al", 1.49, -19.43, -7.41], ["Al", 4.47, -16.48, -4.46], ["Al", 4.49, -16.48, -7.39], ["Al", 7.44, -13.48, -4.4], ["Al", 7.47, -13.5, -7.43], ["Al", -1.5, -19.45, -7.39], ["Al", -1.48, -19.45, -10.45], ["Al", 1.46, -16.44, -7.43], ["Al", 4.45, -19.49, -4.39], ["Al", 7.42, -16.48, -1.39], ["Al", 7.46, -16.51, -4.42], ["Al", 10.41, -13.49, -1.36], ["Al", 10.42, -13.49, -4.4], ["Al", 1.48, -19.47, -4.4], ["Al", 7.4, -19.53, -1.33], ["Al", 4.48, -7.46, -7.46], ["Al", 10.41, -16.52, -1.39], ["Al", 1.52, -22.44, -4.35], ["Al", 4.46, -19.47, -1.37], ["Al", 1.44, -10.45, -7.42], ["Al", -1.51, -16.45, -7.43], ["Al", 1.46, -13.46, -4.45], ["Al", 1.45, -13.44, -7.45], ["Al", 4.47, -10.48, -4.44], ["Al", 4.46, -10.48, -7.42], ["Al", -4.44, -16.46, -7.44], ["Al", -4.45, -16.45, -10.43], ["Al", -1.51, -13.44, -7.45], ["Al", 1.49, -16.46, -4.42], ["Al", 4.47, -13.48, -1.46], ["Al", 4.47, -13.49, -4.43], ["Al", 7.42, -10.49, -1.41], ["Al", 7.44, -10.5, -4.39], ["Al", -1.5, -16.46, -4.39], ["Al", 1.55, -19.54, -1.38], ["Al", 4.45, -16.49, 1.6], ["Al", 4.49, -16.52, -1.42], ["Al", 7.44, -13.49, 1.61], ["Al", 7.43, -13.51, -1.39], ["Al", -1.47, -19.49, -1.32], ["Al", -1.47, -19.47, -4.39], ["Al", 1.51, -16.47, -1.43], ["Al", 7.46, -16.5, 1.65], ["Al", -7.42, -13.4, -7.48], ["Al", 10.47, -13.52, 1.64], ["Al", -4.49, -10.42, -7.43], ["Al", -4.42, -13.46, -7.48], ["Al", -1.53, -10.44, -4.48], ["Al", 1.47, -7.41, -4.45], ["Al", -1.49, -13.46, -4.44], ["Al", 1.46, -10.47, -1.43], ["Al", 1.47, -10.42, -4.45], ["Al", 4.46, -7.49, -1.45], ["Al", 4.48, -7.46, -4.47], ["Al", -4.45, -13.46, -4.43], ["Al", -1.46, -16.48, -1.4], ["Al", 1.46, -13.5, 1.58], ["Al", 1.51, -13.49, -1.4], ["Al", 4.38, -10.49, 1.54], ["Al", 4.47, -10.51, -1.44], ["Al", -4.47, -16.46, -1.45], ["Al", -4.44, -16.5, -4.4], ["Al", -1.47, -13.46, -1.38], ["Al", 1.53, -16.48, 1.6], ["Al", 4.4, -13.48, 4.55], ["Al", 4.44, -13.5, 1.57], ["Al", 7.47, -10.48, 4.54], ["Al", 7.42, -10.52, 1.61], ["Al", -1.45, -16.48, 1.56], ["Al", -7.4, -10.42, -4.57], ["Al", -4.42, -10.43, -4.46], ["Al", -1.53, -7.47, -1.46], ["Al", -1.53, -7.44, -4.46], ["Al", 1.47, -4.46, -1.53], ["Al", -4.44, -13.49, -1.43], ["Al", -1.4, -10.51, 1.55], ["Al", -1.47, -10.5, -1.42], ["Al", 1.48, -7.47, 1.5], ["Al", 1.5, -7.45, -1.47], ["Al", -7.5, -13.45, -1.48], ["Al", -7.44, -13.44, -4.48], ["Al", -4.44, -10.44, -1.46], ["Al", 1.51, -10.56, 4.59], ["Al", 4.4, -7.48, 4.52], ["Al", 4.4, -7.5, 1.54], ["Al", -4.39, -13.46, 1.53], ["Al", -1.41, -16.5, 4.56], ["Al", 4.47, -10.5, 7.49], ["Al", 4.44, -10.48, 4.5], ["Al", -4.46, -16.48, 4.5], ["Al", -4.42, -16.49, 1.54], ["Al", -1.42, -13.54, 4.54], ["Al", -10.4, -10.48, -4.52], ["Al", -7.41, -7.44, -1.54], ["Al", -7.42, -10.48, -1.5], ["Al", 4.44, -16.42, -10.42], ["Al", -4.46, -7.48, -1.51], ["Al", -1.47, -4.5, 1.46], ["Al", -1.48, -4.46, -1.51], ["Al", -10.41, -10.49, -1.53], ["Al", -4.42, -10.51, 1.53], ["Al", 7.49, -16.48, -7.4], ["Al", -1.39, -7.51, 1.55], ["Al", 10.37, -13.46, -7.42], ["Al", 1.46, -19.41, -10.4], ["Al", -4.41, -13.51, 4.51], ["Al", 7.42, -19.52, -4.35], ["Al", -1.36, -10.58, 4.51], ["Al", 10.37, -16.49, -4.38], ["Al", 1.46, -22.43, -7.39], ["Al", -7.43, -13.48, 1.51], ["Al", 4.43, -19.44, -7.43], ["Al", 7.41, -22.52, -4.36], ["Al", 4.42, -10.48, -10.45], ["Al", 10.4, -19.48, -4.39], ["Al", 13.36, -16.49, -1.39], ["Al", 13.37, -16.45, -4.4], ["Al", 4.43, -22.45, -4.37], ["Al", -1.52, -16.46, -13.42], ["Al", 1.44, -13.43, -10.44], ["Au", -0.01, -17.91, -11.93], ["Au", 2.97, -14.92, -11.93], ["Au", 5.9, -11.95, -11.98], ["Au", -0.02, -20.92, -8.9], ["Au", 2.96, -17.92, -8.92], ["Au", 5.96, -14.98, -8.9], ["Au", 8.9, -11.97, -8.95], ["Au", 2.97, -20.94, -5.93], ["Au", 6.0, -18.04, -5.92], ["Au", 8.93, -14.99, -5.9], ["Au", 5.91, -21.0, -2.86], ["Au", 8.88, -18.01, -2.86], ["Au", 11.89, -14.98, -2.87], ["Au", -3.01, -14.96, -11.94], ["Au", -2.98, -17.99, -8.93], ["Au", -0.03, -14.94, -8.95], ["Au", 2.98, -11.97, -8.92], ["Au", 5.95, -9.0, -8.95], ["Au", -0.01, -17.95, -5.9], ["Au", 2.95, -14.96, -5.94], ["Au", 5.97, -12.0, -5.93], ["Au", 0.02, -20.97, -2.86], ["Au", 2.98, -17.96, -2.93], ["Au", 5.96, -15.0, -2.93], ["Au", 8.93, -12.0, -2.88], ["Au", 5.95, -17.98, 0.15], ["Au", 8.92, -15.01, 0.12], ["Au", -5.9, -14.94, -8.96], ["Au", -2.93, -11.87, -8.85], ["Au", -2.99, -14.98, -5.9], ["Au", -0.02, -11.94, -5.93], ["Au", 2.99, -8.96, -5.94], ["Au", -2.95, -18.0, -2.87], ["Au", 0.01, -14.95, -2.91], ["Au", 2.95, -11.97, -2.95], ["Au", 5.94, -8.97, -2.93], ["Au", 0.05, -17.98, 0.08], ["Au", 3.01, -15.0, 0.05], ["Au", 5.94, -12.0, 0.09], ["Au", 5.95, -14.96, 3.11], ["Au", 8.91, -12.03, 3.12], ["Au", -5.91, -11.98, -5.95], ["Au", -2.99, -8.92, -5.94], ["Au", -5.97, -14.96, -2.94], ["Au", -2.96, -11.98, -2.93], ["Au", -0.04, -8.94, -2.95], ["Au", 3.01, -5.97, -2.99], ["Au", -2.94, -14.98, 0.06], ["Au", 0.05, -11.98, 0.09], ["Au", 2.95, -9.0, 0.02], ["Au", -2.94, -17.98, 3.04], ["Au", 0.02, -15.0, 3.05], ["Au", 2.92, -12.01, 3.05], ["Au", 5.91, -8.97, 3.03], ["Au", 5.95, -11.99, 5.99], ["Au", -8.91, -11.94, -3.01], ["Au", -5.93, -8.97, -2.99], ["Au", -2.98, -5.97, -2.94], ["Au", -5.95, -11.98, 0.02], ["Au", -2.93, -8.98, 0.06], ["Au", -0.01, -5.97, -0.02], ["Au", -5.94, -14.97, 2.99], ["Au", -2.9, -11.99, 3.03], ["Au", 0.12, -9.03, 3.04], ["Au", 2.92, -5.99, 3.02], ["Au", -3.0, -15.03, 6.03], ["Au", 0.03, -12.07, 6.09], ["Au", 2.98, -8.98, 6.03], ["Au", 5.96, -9.03, 8.99]]}, "run_times": ["relaxations with the learned potential PET-MAD, and not DFT, 4 runs (195 to 207 atoms): 21 to 29 s each on 4 vCPUs (Intel Xeon).", "PBEsol relaxation, in VASP, 4 runs (195 to 207 atoms): 376 to 1,908 s each on 32 vCPUs (AMD EPYC).", "r²SCAN single point with optical matrix elements, in VASP, 6 runs (195 to 207 atoms): 2,051 to 3,749 s each on 32 vCPUs (AMD EPYC, Intel Xeon).", "PBEsol single point with optical matrix elements, in VASP, 6 runs (195 to 207 atoms): 1,274 to 1,808 s each on 32 vCPUs (AMD EPYC).", "LDA single point with optical matrix elements, in VASP, 6 runs (195 to 207 atoms): 900 to 1,751 s each on 32 vCPUs (AMD EPYC, Intel Xeon)."]}